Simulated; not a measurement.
{"formula": "AgSn2TeS3", "space_group": "R-3m", "property": "surface energy and band edges", "of": {"face": "(0 1 -1 5)", "terminations": ["Ag, with 2 S at 0.72 Å beneath it as cut", "Te, with S at 0.33 Å and 3 Sn at 1.04 Å beneath it as cut"]}, "method": {"name": "r²SCAN+rVV10 on a slab", "program": "dft"}, "notes": ["The cut isn't flat, but goes round some atoms.", "The cut breaks 5.8 Sn–S (2.58 to 2.88 Å), 2.9 Ag–Te (3.37 Å), 1.0 Ag–S (2.45 Å) and 1.0 Sn–Te (2.95 Å) bonds per nm², for the two new faces together.", "The slab's two sides differ, so its energy and stress are their means, and any pair of numbers is in the order of the terminations.", "The slab is bare and stoichiometric. A learned potential (PET-OMat) chose its cut.", "The values leave out spin–orbit coupling.", "The remaining notes are on the crystal's structure and ground state.", "r²SCAN+rVV10 puts Cu's and Ag's filled d levels too high, so such a compound's gap is typically 0.6 to 1.1 eV too narrow, and can close."], "caution": "Some of these results are doubtful; see the notes after them.", "structure": {"cell": {"a": 7.841, "c": 20.267}, "sites": [["Ag", "6c", 0, 0, 0.4261], ["Sn", "3a", 0, 0, 0], ["Sn", "9d", 0.5, 0, 0.5], ["Te", "6c", 0, 0, 0.2597], ["S", "18h", 0.153, 0.847, 0.0982]], "relaxed_in": "r²SCAN+rVV10", "starting_structure": "a calculated one from the Alexandria database", "slab": {"atoms": 70, "thickness_A": 17.4, "surface_cell": {"a": 7.84, "b": 13.75, "gamma": 73.4}}}, "values": {"mean_surface_energy_J_per_m2": null, "ionisation_energy_eV": null, "electron_affinity_eV": null}, "ground_state": {"method": "r²SCAN+rVV10", "program": "dft", "energy_above_hull_meV_per_atom": 60, "magnetic_order": "none"}, "notes_on_the_results": {"notes": ["As cut, the slab seems to have an electric field inside, from a polar cut or from charge that passes between its sides, and it wasn't relaxed. Another termination of this face needn't have one. Such a field tilts a slab's levels, and makes its energy depend on its thickness. So its figures are unreliable, and none is given as a value."], "on_the_method": {"known_error": "None applies, since it gives no value."}}, "run_times": {"this_property": ["The learned potential PET-OMat, first guess at the structure, which DFT may not use (14 atoms): 14 s on 4 vCPUs (AMD EPYC).", "The learned potential PET-OMat, screening and relaxations of candidate slabs, 3 runs (at most 128 atoms): from 99 s (1 face) to 6.5 min (13 faces) on 16 vCPUs, summing to 11 min.", "r²SCAN+rVV10 relaxation in a fixed cell, 6 runs (cell with vacuum): from 56 s (56 atoms, 6 k-points, 7 steps) to 9.6 min (140 atoms, 4 k-points, 10 steps) on 16 vCPUs, summing to 22 min.", "r²SCAN+rVV10 single point, 19 runs: from 14 s (28 atoms, 60 k-points) to 6.0 min (70 atoms, 28 k-points, cell with vacuum) on 16 vCPUs, summing to 30 min.", "r²SCAN+rVV10 single point, 2 runs (14 atoms): 37 s (96 k-points) and 51 s (160 k-points) on 4 vCPUs (Intel Xeon).", "r²SCAN+rVV10 single point with band energies, 3 runs (cell with vacuum): from 96 s (84 atoms, 12 k-points, bands at 14 k-points) to 11 min (140 atoms, 6 k-points, bands at 14 k-points) on 16 vCPUs, summing to 19 min.", "r²SCAN+rVV10 single point with band energies, 2 runs (14 atoms, bands at 1 k-point): 12 s (50 k-points) and 13 s (4×4×4 k-mesh) on 4 vCPUs (Intel Xeon).", "HSE06 single point with band energies (14 atoms, 50 k-points, bands at 1 k-point): 49 s on 16 vCPUs (Intel Xeon).", "HSE06 single point (14 atoms, 50 k-points): 90 s on 16 vCPUs (AMD EPYC).", "HSE06 single point, 2 runs (cell with vacuum): 5.3 min (56 atoms, 6 k-points) and 8.6 min (84 atoms, 4 k-points) on 16 vCPUs (AMD EPYC).", "Together these used 26 vCPU-hours.", "These runs were for 6 cuts of its faces together."]}}